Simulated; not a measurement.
{"formula": "WCrIr2", "space_group": "I4/mmm", "property": "orbital make-up of the electronic states", "method": {"name": "r²SCAN, with Löwdin's projections of the states", "program": "our DFT code", "known_error": "In our tests on 61 crystals, our DFT code and VASP agreed within 0.05 eV on a centre and 1 point on a share nine times in ten, but another choice of orbitals often changes a share by 10 to 60% of itself, and typically moves a centre by 0.1 eV, or by 0.3 for an early metal's d and 0.7 for a metal's p."}, "notes": ["Our DFT code projects the states on free atoms' orbitals, made orthogonal by Löwdin's method, and our own script averages over energy, so counts and shares are approximate.", "A shell's centre is the mean energy of the middle 80% of its filled states, over all its element's atoms, and its marks are the means around their 10% and 90% points. Its count includes its share of the bonds, so a formally empty shell has one too.", "Energies are from the Fermi level, and states are counted down to −12 eV, or −17 for W 5d and Cr 3d. A shell may have gaps between its marks, so its centre is a mean and needn't be a level. Weight in a distant band can pull a mark far out, and the centre too.", "Densities of states are of both spins, and are converged to about 5%, except beside narrow peaks and in dips. Those at the Fermi level are averaged over about 0.1 eV, so beside a steep edge they take in its tail.", "The rest of the states lies in shells that aren't named, such as most elements' outer s, or in no orbital, as between the atoms. Most metals' empty p shells aren't projected on, so their neighbours' counts and shares take in part of that weight.", "These states are calculated without spin–orbit coupling, which would split Ir 5d and W 5d.", "The remaining notes are on the crystal's structure and ground state.", "r²SCAN puts the magnetic metals Cr, Fe and Co too low in energy beside many of their compounds, so one that has been made can seem unstable, most of all where that element is among its competing phases.", "r²SCAN can give a metal moments that are too large, or that the real one lacks, and can choose the wrong order."], "structure": {"cell": {"a": 3.87, "c": 7.573}, "sites": [["W", "2a", 0, 0, 0], ["Cr", "2b", 0, 0, 0.5], ["Ir", "4d", 0, 0.5, 0.25]], "relaxed_in": "r²SCAN", "starting_structure": "a calculated one from the Alexandria database"}, "values": {"filled_shells": {"W 5d": {"electrons_per_atom": 4.9, "centre_eV": -3.33, "lower_mark_eV": -6.0, "upper_mark_eV": -0.7}, "Cr 3d": {"electrons_per_atom": 5.0, "centre_eV": -2.08, "lower_mark_eV": -5.3, "upper_mark_eV": -0.4}, "Ir 5d": {"electrons_per_atom": 7.9, "centre_eV": -3.62, "lower_mark_eV": -5.9, "upper_mark_eV": -1.1}}, "states_at_the_fermi_level_per_eV_per_atom": 0.61, "mean_states_per_eV_per_atom_in_ranges_from_the_fermi_level": {"−1.5 to 0 eV": 1.03, "−0.3 to 0 eV": 0.74, "0 to 0.3 eV": 0.58, "0 to 1.5 eV": 0.68}, "shares_at_the_fermi_level_percent": {"Cr 3d": 35, "Ir 5d": 30, "W 5d": 24, "the rest": 12}, "states_at_the_fermi_level_per_eV_per_atom_of_its_element": {"W 5d": 0.59, "Cr 3d": 0.85, "Ir 5d": 0.37}}, "ground_state": {"method": "r²SCAN", "program": "our DFT code", "energy_above_hull_meV_per_atom": 34, "magnetic_order": "antiferromagnetic"}, "notes_on_the_results": {"notes": ["Within 1.5 eV of the Fermi level the density of states, per eV and atom and averaged over about 0.1 eV, is highest (1.22) at −0.85 eV. Within 1.5 eV of the Fermi level it is lowest (0.49) at +0.55 eV."]}, "run_times": {"this_property": ["Our DFT code, r²SCAN single point with density of states (8 atoms, 405 k-points, 2,601-point k-mesh for the density of states, spin-polarised): 28 s on 16 vCPUs (Intel Xeon)."]}}